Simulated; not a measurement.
{"formula": "La8GaAl7O24", "space_group": "Pm-3m", "property": "dielectric response", "method": {"name": "r²SCAN perturbation theory, at 0 K", "program": "dft", "known_error": "In our tests against measurements, in r²SCAN, electronic permittivities of main-group and closed-shell compounds were typically 4% too high (65 crystals)."}, "notes": ["But for a few atoms, the crystal's cell is nearly 8 copies of a smaller one. The smaller cell's bands and phonon branches are folded into this one's zone, so a gap may be direct, or a state or mode lie at Γ, only by that folding.", "The indices and the reflectance, at normal incidence, hold well below the gap and above the vibrations, and the polarisability is by Clausius and Mossotti's relation.", "Tensors have x along a and y in the plane of a and b, and a Born tensor is that of the atom at its site's listed position, with a row for each direction of the field. An element's sites are numbered in the structure's order.", "The listed frequencies are harmonic, at Γ and transverse, with each degenerate set given once, and a negative one is imaginary. Stability away from Γ wasn't calculated.", "The remaining notes are on the crystal's structure and ground state.", "The gap in r²SCAN is typically 20 to 30% too narrow, by our tests."], "values": {"static_permittivity": null, "electronic_permittivity": 4.48, "ionic_permittivity": null, "refractive_index": 2.12, "principal_refractive_indices": [2.118, 2.118, 2.118], "birefringence": 0.0, "reflectance_below_the_gap": 0.129, "electronic_polarisability_Å3_per_formula_unit": 56.2, "static_permittivity_tensor": null, "electronic_permittivity_tensor": [[4.48, 0, 0], [0, 4.48, 0], [0, 0, 4.48]], "born_charges_e": [{"site": "La", "mean": 4.46}, {"site": "Ga", "mean": 3.09}, {"site": "Al1", "mean": 2.92}, {"site": "Al2", "mean": 2.92, "tensor": [[2.93, 0, 0], [0, 2.92, 0], [0, 0, 2.92]]}, {"site": "Al3", "mean": 2.96, "tensor": [[3.05, 0, 0], [0, 2.92, 0], [0, 0, 2.92]]}, {"site": "O1", "mean": -2.47, "tensor": [[-2.57, 0, 0], [0, -2.43, 0], [0, 0, -2.43]]}, {"site": "O2", "mean": -2.47, "tensor": [[-2.44, 0, 0], [0, -2.48, 0], [0, 0, -2.48]]}, {"site": "O3", "mean": -2.48, "tensor": [[-2.45, 0, 0], [0, -2.49, 0], [0, 0, -2.49]]}], "infrared_active_frequencies_cm-1": [125, 147, 211, 290, 315, 353, 383, 419, 487, 523, 621, 636, 651, 693], "permittivity_that_each_adds": null, "other_optical_frequencies_cm-1": [-126, 49, 88, 91, 92, 94, 124, 134, 203, 205, 226, 284, 308, 323, 341, 346, 360, 369, 407, 466, 476, 482, 499, 530, 532, 646, 675, 680, 742, 751, 797], "highest_polar_longitudinal_frequency_cm-1": 747}, "structure": {"cell": {"a": 7.597}, "sites": [["La", "8g", 0.2506, 0.2506, 0.2506], ["Ga", "1a", 0, 0, 0], ["Al", "1b", 0.5, 0.5, 0.5], ["Al", "3c", 0, 0.5, 0.5], ["Al", "3d", 0.5, 0, 0], ["O", "6e", 0.2553, 0, 0], ["O", "6f", 0.2504, 0.5, 0.5], ["O", "12h", 0.2507, 0.5, 0]], "relaxed_in": "r²SCAN", "starting_structure": "a calculated one from the Materials Project"}, "ground_state": {"method": "r²SCAN", "program": "dft", "energy_above_hull_meV_per_atom": 8, "magnetic_order": "none"}, "notes_on_the_results": {"notes": ["The static permittivity is too unsure to count as a result. A vibration at Γ is imaginary, at 126i cm⁻¹, so in r²SCAN the crystal would distort, unless zero-point motion or heat holds it. The ions' response holds only at a minimum. Moving the atoms along the vibration at 126i cm⁻¹ would lower the space group to P4/m, R-3 or C2/m, or further, depending on how its components are combined. As calculated, the static permittivity would be 34.8.", "The lowest optical vibration's kinetic energy is 100% O, and the highest one's 100% O.", "By site, the lowest vibration's kinetic energy is 49% O3, 33% O1 and 18% O2.", "The structure's symmetry forbids piezoelectricity."]}, "run_times": {"this_property": ["r²SCAN DFPT Γ-point phonons, permittivity and Born charges with their ground state (40 atoms, 3×3×3 k-mesh, further k-points of its own for the field's response): 86 s on 16 vCPUs (AMD EPYC)."]}}